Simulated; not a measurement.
{"material": "W(110) on Ta₃N₅(011) (pseudobrookite structure)", "family": "metal films on covalent crystals", "design": {"metal": "W(110)", "substrate": "Ta3N5(011)"}, "interface": "W(110) on Ta₃N₅(011) (pseudobrookite structure)", "metal_structure": "bcc", "model": "A clean film on a clean face, at 0 K. It is strained to a common cell with at least six of its atoms to a layer, and never to a smaller one or a multiple of that, even where the two lattices match, so it usually meets the face at many different sites. The work of adhesion is the work to part them, or twice the metal's surface energy if that is less. The contact angle follows from it by the Young–Dupré equation.", "method": "r²SCAN+rVV10 with PAW at 450 eV, in the DFT code. The learned potential PET-MAD searched for the face's reconstruction and the film's placing, and DFT relaxed the lowest that it found, with the ceramic's lower half held and the film's outer layers rigid. There is no dipole correction. Each material's crystal and surface energy, and an insulator's band edges, were calculated once beforehand, and aren't among this design's timed runs.", "check_against_measurements": {"summary": "This method failed its check. The work of adhesion was compared with published wetting, mostly read at second hand. Nearly all is of liquid drops, whose works were divided by 0.78, the median ratio of the liquids' measured tensions to the calculated surface energies. On 27 pairs, changes were 0.65 J/m² off, where 0.45 was allowed and predicting none gives 0.61, and the values were 0.7 J/m² too high on average, perhaps because the measured faces were oxidised. Changes of metal on one crystal were 0.44 off, against 0.70, and changes of crystal 0.92, against 0.36. The angle was not scored, and the height and the barrier are unchecked. Only six of the listed crystals were compared, and no film of Sb, Bi or a compound.", "properties": {}}, "known_limit": "The work to part is the strained film's, while the metal's surface energy is the unstrained one. The contact angle, the cap on the work of adhesion and any interface energy therefore mix the two, and may be biased where the strain changes the film's area by over 5%, as it does in this cell. The size of that bias wasn't calculated.", "warnings": ["A barrier below about 1 eV may be no barrier at all, since r²SCAN's Fermi level stops near its own conduction edge, which lies up to 0.8 eV below HSE06's."], "work_of_adhesion_J_per_m2": 2.58, "work_to_part_J_per_m2": 2.58, "work_to_part_before_sides_relax_J_per_m2": 4.01, "work_to_part_by_PET_MAD_J_per_m2": 2.0, "given_back_as_sides_relax_J_per_m2": {"film": 0.39, "ceramic": 1.04}, "contact_angle_degrees": 110, "metal_surface_energy_J_per_m2": 3.91, "ceramic_surface_energy_mean_of_both_faces_J_per_m2": 1.81, "first_layer_above_highest_ceramic_atom_angstrom": 1.12, "first_layer_to_nearest_ceramic_atom": {"W–N": {"least_angstrom": 2.03, "mean_angstrom": 2.37, "film_atoms": 15, "film_atoms_near_the_least": 12, "near_means_within_angstrom": 0.35}, "W–Ta": {"least_angstrom": 2.52, "mean_angstrom": 3.13, "film_atoms": 15, "film_atoms_near_the_least": 3, "near_means_within_angstrom": 0.35}}, "in_the_top_angstrom_of_a_cell_of_the_bare_face": "2 N and 1 Ta", "area_angstrom2": 112.2, "film_principal_strains": [0.0596, -0.0008], "angle_as_laid_between_film_shortest_in_plane_bond_and_face_shortest_repeat_degrees": 20.6, "k_mesh": [3, 2, 1], "electron_barrier_with_HSE06_edges_eV": 0.22, "ceramic_HSE06_gap_on_its_mesh_eV": 2.29, "barrier_range_over_the_middle_atoms_eV": 0.84, "barrier_definition": "The bulk's HSE06 conduction edge, lined up on the electrostatic potential at the slab's middle atoms, less the slab's r²SCAN+rVV10 Fermi level. The range is the span of those atoms' line-ups. That span is between single sites of a thin, relaxed slab, and isn't the mean's error. In 173 test designs the innermost atoms alone moved the mean by at most about 0.25 eV.", "bulk_HSE06_and_r2SCAN_edges_seconds_on_16_CPUs": 50, "crystals": ["Ta₃N₅ is indexed in Cmcm, with a = 3.869 Å, b = 10.242 Å, c = 10.269 Å, as DFT relaxed it. It started from the Crystallography Open Database's entry 1005006, which PET-MAD relaxed first."], "structure_relaxed_by_PET_MAD": {"cell_angstrom": [[7.737, 0.0, 0.0], [0.0, 14.504, 0.0], [0.0, 0.0, 30.193]], "elements": ["N", "N", "Ta", "Ta", "N", "N", "N", "N", "Ta", "Ta", "N", "N", "Ta", "Ta", "N", "N", "N", "N", "Ta", "Ta", "N", "N", "Ta", "Ta", "N", "N", "N", "N", "Ta", "Ta", "N", "N", "N", "N", "Ta", "Ta", "N", "N", "N", "N", "Ta", "Ta", "N", "N", "Ta", "Ta", "N", "N", "N", "N", "Ta", "Ta", "N", "N", "Ta", "Ta", "N", "N", "N", "N", "Ta", "Ta", "N", "N", "N", "N", "Ta", "Ta", "N", "N", "N", "N", "Ta", "Ta", "N", "N", "Ta", "Ta", "N", "N", "N", "N", "Ta", "Ta", "N", "N", "Ta", "Ta", "N", "N", "N", "N", "Ta", "Ta", "N", "N", "W", "W", "W", "W", "W", "W", "W", "W", "W", "W", "W", "W", "W", "W", "W", "W", "W", "W", "W", "W", "W", "W", "W", "W", "W", "W", "W", "W", "W", "W", "W", "W", "W", "W", "W", "W", "W", "W", "W", "W", "W", "W", "W", "W", "W", "W", "W", "W", "W", "W", "W", "W", "W", "W", "W", "W", "W", "W", "W", "W"], "positions_angstrom": [[3.867, 0.486, 5.5], [7.736, 0.486, 5.5], [1.933, 0.305, 6.056], [5.802, 0.305, 6.056], [7.736, 6.814, 6.424], [3.868, 6.814, 6.424], [1.934, 9.302, 6.699], [5.802, 9.302, 6.699], [7.737, 8.591, 7.091], [3.868, 8.591, 7.091], [1.933, 13.097, 6.981], [5.802, 13.097, 6.981], [1.934, 11.202, 7.47], [5.802, 11.202, 7.47], [7.736, 3.656, 7.608], [3.868, 3.656, 7.608], [7.737, 10.793, 7.864], [3.868, 10.793, 7.864], [1.933, 3.276, 8.118], [5.802, 3.276, 8.118], [1.933, 1.162, 7.839], [5.802, 1.162, 7.839], [7.736, 5.824, 8.02], [3.868, 5.824, 8.02], [1.934, 5.338, 8.497], [5.802, 5.338, 8.497], [7.737, 7.782, 8.84], [3.868, 7.782, 8.84], [1.934, 14.047, 8.973], [5.802, 14.047, 8.973], [1.934, 11.832, 9.39], [5.802, 11.832, 9.39], [7.737, 13.71, 9.492], [3.868, 13.71, 9.492], [7.737, 11.438, 9.862], [3.868, 11.438, 9.862], [1.933, 3.105, 10.029], [5.802, 3.105, 10.029], [7.737, 5.566, 10.435], [3.868, 5.566, 10.435], [1.934, 5.056, 10.703], [5.803, 5.056, 10.703], [0.0, 9.701, 10.712], [3.869, 9.701, 10.712], [0.0, 7.664, 10.85], [3.869, 7.664, 10.85], [1.934, 0.124, 11.139], [5.803, 0.124, 11.139], [1.934, 7.185, 11.331], [5.803, 7.185, 11.331], [-0.0, 14.175, 11.63], [3.865, 14.17, 11.667], [-0.056, 12.155, 11.802], [3.94, 12.138, 11.834], [1.936, 2.228, 11.816], [5.807, 2.201, 11.809], [7.741, 1.758, 12.121], [3.873, 1.712, 12.173], [1.971, 4.133, 12.459], [5.79, 4.144, 12.451], [7.734, 10.407, 12.661], [3.864, 10.394, 12.667], [7.734, 8.205, 12.904], [3.866, 8.169, 12.952], [1.932, 10.138, 13.139], [5.789, 9.965, 13.281], [1.924, 7.908, 13.365], [5.82, 7.816, 13.238], [7.702, 14.137, 13.706], [3.86, 14.077, 13.791], [1.948, 1.954, 14.079], [5.807, 1.969, 14.057], [7.754, 1.577, 14.506], [3.883, 1.511, 14.523], [1.88, 6.099, 14.215], [5.902, 6.14, 14.304], [1.962, 4.045, 14.451], [5.815, 4.046, 14.39], [7.714, 11.233, 14.62], [3.845, 11.105, 14.829], [7.734, 3.66, 14.935], [3.898, 3.65, 14.931], [1.881, 10.687, 15.277], [5.811, 10.676, 15.304], [1.792, 8.631, 15.303], [6.134, 8.803, 15.88], [7.68, 13.162, 15.364], [3.821, 13.13, 15.495], [1.845, 12.762, 15.854], [5.822, 12.672, 15.971], [7.688, 0.726, 16.298], [3.879, 0.681, 16.349], [1.892, 6.834, 16.035], [5.676, 6.933, 16.083], [7.947, 6.065, 16.923], [3.805, 6.712, 16.527], [8.832, 7.252, 18.455], [6.429, 5.986, 18.313], [11.461, 5.207, 18.02], [8.954, 9.986, 18.105], [6.304, 9.19, 17.956], [11.482, 8.069, 18.19], [9.11, 12.697, 17.917], [6.244, 11.989, 17.969], [11.491, 10.9, 18.148], [8.85, 15.987, 18.002], [6.447, 14.856, 17.968], [11.49, 14.002, 18.139], [8.857, 4.294, 17.952], [6.263, 17.716, 18.195], [11.479, 16.774, 17.877], [10.242, 6.095, 20.297], [7.669, 5.129, 20.351], [5.025, 4.173, 20.249], [10.202, 9.087, 20.326], [7.535, 8.163, 20.351], [5.017, 7.142, 20.303], [10.22, 11.963, 20.263], [7.63, 11.023, 20.232], [5.042, 10.065, 20.265], [10.17, 14.893, 20.2], [7.631, 13.895, 20.142], [5.051, 12.945, 20.245], [10.205, 17.752, 20.2], [7.624, 16.788, 20.216], [5.029, 15.82, 20.218], [8.909, 7.127, 22.458], [6.33, 6.16, 22.458], [11.488, 5.193, 22.458], [8.909, 10.027, 22.458], [6.33, 9.06, 22.458], [11.488, 8.094, 22.458], [8.909, 12.928, 22.458], [6.33, 11.961, 22.458], [11.488, 10.994, 22.458], [8.909, 15.829, 22.458], [6.33, 14.862, 22.458], [11.488, 13.895, 22.458], [8.909, 4.226, 22.458], [6.33, 17.763, 22.458], [11.488, 16.796, 22.458], [10.199, 6.16, 24.693], [7.62, 5.193, 24.693], [5.041, 4.226, 24.693], [10.199, 9.06, 24.693], [7.62, 8.094, 24.693], [5.041, 7.127, 24.693], [10.199, 11.961, 24.693], [7.62, 10.994, 24.693], [5.041, 10.027, 24.693], [10.199, 14.862, 24.693], [7.62, 13.895, 24.693], [5.041, 12.928, 24.693], [10.199, 17.763, 24.693], [7.62, 16.796, 24.693], [5.041, 15.829, 24.693]]}, "structure_relaxed_by_DFT": {"cell_angstrom": [[7.737, 0.0, 0.0], [0.0, 14.504, 0.0], [0.0, 0.0, 30.193]], "elements": ["N", "N", "Ta", "Ta", "N", "N", "N", "N", "Ta", "Ta", "N", "N", "Ta", "Ta", "N", "N", "N", "N", "Ta", "Ta", "N", "N", "Ta", "Ta", "N", "N", "N", "N", "Ta", "Ta", "N", "N", "N", "N", "Ta", "Ta", "N", "N", "N", "N", "Ta", "Ta", "N", "N", "Ta", "Ta", "N", "N", "N", "N", "Ta", "Ta", "N", "N", "Ta", "Ta", "N", "N", "N", "N", "Ta", "Ta", "N", "N", "N", "N", "Ta", "Ta", "N", "N", "N", "N", "Ta", "Ta", "N", "N", "Ta", "Ta", "N", "N", "N", "N", "Ta", "Ta", "N", "N", "Ta", "Ta", "N", "N", "N", "N", "Ta", "Ta", "N", "N", "W", "W", "W", "W", "W", "W", "W", "W", "W", "W", "W", "W", "W", "W", "W", "W", "W", "W", "W", "W", "W", "W", "W", "W", "W", "W", "W", "W", "W", "W", "W", "W", "W", "W", "W", "W", "W", "W", "W", "W", "W", "W", "W", "W", "W", "W", "W", "W", "W", "W", "W", "W", "W", "W", "W", "W", "W", "W", "W", "W"], "positions_angstrom": [[3.867, 0.486, 5.5], [7.736, 0.486, 5.5], [1.933, 0.305, 6.056], [5.802, 0.305, 6.056], [7.736, 6.814, 6.424], [3.868, 6.814, 6.424], [1.934, 9.302, 6.699], [5.802, 9.302, 6.699], [7.737, 8.591, 7.091], [3.868, 8.591, 7.091], [1.933, 13.097, 6.981], [5.802, 13.097, 6.981], [1.934, 11.202, 7.47], [5.802, 11.202, 7.47], [7.736, 3.656, 7.608], [3.868, 3.656, 7.608], [7.737, 10.793, 7.864], [3.868, 10.793, 7.864], [1.933, 3.276, 8.118], [5.802, 3.276, 8.118], [1.933, 1.162, 7.839], [5.802, 1.162, 7.839], [7.736, 5.824, 8.02], [3.868, 5.824, 8.02], [1.934, 5.338, 8.497], [5.802, 5.338, 8.497], [7.737, 7.782, 8.84], [3.868, 7.782, 8.84], [1.934, 14.047, 8.973], [5.802, 14.047, 8.973], [1.934, 11.832, 9.39], [5.802, 11.832, 9.39], [7.737, 13.71, 9.492], [3.868, 13.71, 9.492], [7.737, 11.438, 9.862], [3.868, 11.438, 9.862], [1.933, 3.105, 10.029], [5.802, 3.105, 10.029], [7.737, 5.566, 10.435], [3.868, 5.566, 10.435], [1.934, 5.056, 10.703], [5.803, 5.056, 10.703], [0.0, 9.701, 10.712], [3.869, 9.701, 10.712], [0.0, 7.664, 10.85], [3.869, 7.664, 10.85], [1.934, 0.124, 11.139], [5.803, 0.124, 11.139], [1.934, 7.185, 11.331], [5.803, 7.185, 11.331], [-0.001, 14.162, 11.654], [3.866, 14.157, 11.689], [-0.036, 12.146, 11.783], [3.906, 12.126, 11.811], [1.941, 2.226, 11.811], [5.808, 2.2, 11.808], [7.743, 1.748, 12.098], [3.874, 1.709, 12.146], [1.95, 4.133, 12.433], [5.808, 4.145, 12.428], [7.726, 10.402, 12.656], [3.857, 10.382, 12.657], [7.729, 8.196, 12.901], [3.874, 8.163, 12.952], [1.934, 10.113, 13.13], [5.785, 9.973, 13.249], [1.92, 7.895, 13.383], [5.824, 7.798, 13.284], [7.687, 14.113, 13.697], [3.878, 14.058, 13.764], [1.953, 1.927, 14.03], [5.81, 1.934, 14.006], [7.762, 1.544, 14.483], [3.886, 1.467, 14.5], [1.912, 6.066, 14.148], [5.91, 6.1, 14.293], [1.97, 4.04, 14.431], [5.82, 4.041, 14.363], [7.71, 11.196, 14.6], [3.845, 11.062, 14.869], [7.735, 3.615, 14.932], [3.903, 3.627, 14.895], [1.852, 10.646, 15.258], [5.839, 10.614, 15.258], [1.722, 8.592, 15.32], [6.177, 8.76, 15.795], [7.669, 13.174, 15.374], [3.814, 13.108, 15.49], [1.829, 12.7, 15.823], [5.828, 12.579, 15.929], [7.69, 0.694, 16.267], [3.886, 0.635, 16.337], [1.854, 6.752, 15.992], [5.595, 6.924, 16.071], [7.964, 6.002, 16.92], [3.747, 6.717, 16.51], [8.832, 7.275, 18.405], [6.439, 5.987, 18.257], [11.473, 5.192, 17.988], [8.947, 9.972, 18.042], [6.313, 9.165, 17.898], [11.46, 8.127, 18.142], [9.098, 12.728, 17.906], [6.247, 12.005, 17.932], [11.471, 10.913, 18.103], [8.847, 15.963, 17.991], [6.408, 14.903, 17.965], [11.506, 13.96, 18.108], [8.877, 4.294, 17.938], [6.269, 17.698, 18.13], [11.47, 16.766, 17.86], [10.231, 6.096, 20.224], [7.662, 5.133, 20.306], [5.021, 4.17, 20.197], [10.199, 9.099, 20.272], [7.537, 8.158, 20.304], [5.009, 7.14, 20.225], [10.218, 11.977, 20.211], [7.626, 11.012, 20.163], [5.044, 10.07, 20.205], [10.174, 14.898, 20.162], [7.622, 13.896, 20.113], [5.072, 12.942, 20.201], [10.197, 17.749, 20.156], [7.62, 16.777, 20.174], [5.019, 15.824, 20.178], [8.906, 7.133, 22.398], [6.327, 6.166, 22.398], [11.485, 5.199, 22.398], [8.906, 10.034, 22.398], [6.327, 9.067, 22.398], [11.485, 8.1, 22.398], [8.906, 12.934, 22.398], [6.327, 11.968, 22.398], [11.485, 11.001, 22.398], [8.906, 15.835, 22.398], [6.327, 14.868, 22.398], [11.485, 13.901, 22.398], [8.906, 4.232, 22.398], [6.327, 17.769, 22.398], [11.485, 16.802, 22.398], [10.196, 6.166, 24.633], [7.616, 5.199, 24.633], [5.037, 4.232, 24.633], [10.196, 9.067, 24.633], [7.616, 8.1, 24.633], [5.037, 7.133, 24.633], [10.196, 11.967, 24.633], [7.616, 11.0, 24.633], [5.037, 10.034, 24.633], [10.196, 14.868, 24.633], [7.616, 13.901, 24.633], [5.037, 12.934, 24.633], [10.196, 17.769, 24.633], [7.616, 16.802, 24.633], [5.037, 15.835, 24.633]]}, "run_times": ["search of a film's placings with PET-MAD (156 atoms): 234 s on 16 vCPUs (AMD EPYC).", "r²SCAN+rVV10 relaxation of a slab, 5 runs (60 to 156 atoms): 29 to 998 s each on 16 vCPUs (AMD EPYC, Intel Xeon).", "r²SCAN+rVV10 levels of a slab (156 atoms): 122 s on 16 vCPUs (Intel Xeon)."]}